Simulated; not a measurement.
{"material": "amorphous SiO₂/largely crystalline HfO₂ with an oxide layer of 75% Ta and 25% Cs", "family": "dipole layers between amorphous silica and largely crystalline hafnia", "design": {"dopant": "Ta", "codopant": "Cs", "share": 25}, "added_cations_1e14_per_cm2": {"Cs": 1.81, "Ta": 5.44}, "method": "Learned potentials made this structure. NEP89 quenched the two films, and PET-MAD relaxed them, and then, with every mass set to 25 u, melted the middle of the stack at 5000 K, held it at 3200 K for 4.5 ps, cooled it to 1400 K in 9 ps and then to 100 K, and relaxed it. r²SCAN at 500 eV (PAW, Γ point, dipole correction) then relaxed it for up to 12 steps, towards 0.12 eV/Å. Atoms tagged 0 stayed where the potentials put them, and those tagged 2 moved as one body. The undoped stacks' and crystalline oxides' values were calculated beforehand in the DFT code, with the same PAW files. A threshold shift is the vacuum step of a blank, which is the same stack with a layer of HfO₂, less this stack's.", "check_against_measurements": "This method missed its check: for six elements, differences between mean shifts were 0.32 V off, where 0.25 was allowed and predicting no change gives 0.44. That supports a large change's direction, and not its size. The other quantities are unchecked. No measured shift was compared for Cs.", "limits": "There is no silicon channel, gate metal or fixed charge, and the layer was put at the interface by hand. The potentials have no explicit long-range electrostatics. PET-MAD's energies favour large dipoles more than r²SCAN's do, so it probably exaggerates differences between layers. The slab's free faces can set its gap. The melt's height is fixed by an assumed volume for each oxide, which the added thickness mostly repeats.", "note": "This is one small glass. Its step scatters from glass to glass by 0.6 to 1.2 V, depending on the layer, so only the mean of many is a prediction. A state's shares are as the DFT code divides it among the atoms, and another division would give other shares.", "zero_of_the_shifts": "The blank only adds HfO₂ to HfO₂, which should shift nothing, yet its vacuum step lies 0.26 ± 0.05 V from that of the stack with no layer, for an unknown cause. So the zero of these shifts is unsure by about that much, and those from the blank were mostly more negative than the measured ones.", "threshold_shift_of_all_cells_V": {"mean": -0.837, "standard_error": 0.093, "cells": 128, "mean_from_the_stack_with_no_layer": -0.572}, "r2SCAN": {"vacuum_step_hafnia_less_silica_eV": -0.32, "slab_gap_eV": 3.799, "highest_filled_state_shares": {"O": 0.94, "Si": 0.0, "Hf": 0.05, "Ta": 0.0, "Cs": 0.0}, "lowest_empty_state_shares": {"O": 0.34, "Si": 0.0, "Hf": 0.04, "Ta": 0.61, "Cs": 0.0}, "threshold_shift_V": -1.141, "largest_force_left_eV_per_angstrom": 0.089, "dopants": {"Cs": {"effective_coordination_number": 6.39, "oxygen_bond_angstrom": 3.064, "share_of_its_oxygens_on_Si": 0.14, "share_of_its_oxygens_on_Hf": 0.57}, "Ta": {"effective_coordination_number": 4.93, "oxygen_bond_angstrom": 1.936, "share_of_its_oxygens_on_Si": 0.12, "share_of_its_oxygens_on_Hf": 0.64}}, "Si_O_Si_bridges": 46, "oxygens_on_one_Si": 4, "O_O_bonds": 0}, "structure_from_the_learned_potentials": {"cell_angstrom": [10.5, 10.5, 30.0], "elements": "O Si O O O O O O O O O O O Si Si Si O O Si Si O O O O Si Si O Si Si O Si O Si O O O O Si O Si Si O O O Si O O O O O Si O O O O O O O Si O Si O Si O O Si Si Si Si O O O Hf O O Hf Hf O O O O O O O O O O O O Hf O O O Hf O Hf O O O O O O Hf O Hf O O Hf Hf Hf O O Hf O O O Hf Hf O O O O Hf O Hf Hf O Hf O Hf O Hf O O Hf Hf O O O Hf O O O Hf O O Ta O Ta O Cs Ta Ta O Ta O O O Ta O O O O O O Cs O O", "tags": "011001110001000011001101111100011001001110000010100101100001111000110011111211222221112122211112112122211122112122221122112121221122211222111212111111111111111111111111", "positions_angstrom": [[9.02, 7.674, 6.095], [8.217, 7.94, 12.058], [0.841, 6.419, 10.537], [6.569, 7.898, 8.705], [5.704, 0.952, 7.747], [3.303, 7.025, 10.698], [7.28, 9.278, 12.412], [2.622, 1.908, 9.448], [7.184, 9.766, 6.157], [5.627, 4.313, 5.529], [6.888, 3.154, 7.414], [0.658, 2.789, 11.956], [9.786, 10.264, 6.055], [10.114, 6.482, 6.433], [3.222, 9.884, 6.375], [6.782, 3.162, 5.786], [7.294, 6.709, 12.551], [1.833, 6.719, 12.896], [4.653, 4.762, 6.795], [9.652, 3.538, 6.07], [5.788, 6.027, 10.489], [9.781, 7.704, 12.535], [3.261, 10.345, 7.927], [5.125, 2.797, 9.769], [5.94, 5.896, 12.116], [2.274, 6.197, 9.761], [2.262, 9.978, 10.326], [0.395, 6.55, 12.107], [9.175, 4.836, 8.692], [6.327, 1.685, 5.295], [5.993, 0.391, 6.223], [7.029, 10.177, 9.984], [3.188, 10.167, 11.676], [0.166, 2.249, 5.928], [3.303, 5.57, 6.37], [10.249, 5.15, 12.544], [5.41, 5.811, 7.761], [2.508, 6.942, 6.787], [4.793, 10.213, 11.361], [2.161, 2.504, 12.551], [7.696, 8.862, 9.326], [2.224, 7.022, 8.38], [3.272, 8.268, 6.295], [9.987, 6.098, 8.025], [8.67, 9.215, 6.586], [1.891, 0.118, 5.754], [8.434, 7.992, 10.461], [4.352, 3.371, 7.631], [6.641, 1.332, 12.002], [10.084, 5.055, 5.623], [0.534, 0.724, 6.458], [9.723, 4.223, 10.112], [1.067, 7.062, 6.076], [2.572, 0.916, 12.475], [6.08, 4.403, 12.718], [8.748, 9.251, 8.207], [8.274, 3.358, 5.214], [9.363, 3.619, 7.653], [5.638, 2.512, 8.22], [3.271, 3.254, 11.611], [6.407, 10.342, 11.464], [4.633, 6.635, 12.842], [9.879, 3.803, 11.695], [4.597, 10.316, 5.655], [0.81, 0.624, 8.087], [6.348, 6.304, 8.961], [3.477, 3.185, 9.991], [3.247, 7.287, 12.282], [2.168, 0.381, 8.977], [7.698, 5.417, 8.956], [5.605, 6.452, 19.088], [2.826, 4.658, 9.538], [1.833, 5.51, 20.611], [0.058, 6.296, 21.003], [7.3, 8.938, 21.096], [1.965, 0.837, 24.353], [2.1, 10.156, 20.602], [0.026, 3.679, 20.996], [3.714, 7.235, 24.785], [3.714, 10.042, 24.726], [7.212, 10.044, 24.734], [7.216, 1.986, 24.784], [3.714, 4.793, 24.731], [7.118, 3.687, 21.064], [4.179, 6.851, 17.195], [3.975, 3.638, 21.17], [8.954, 4.84, 22.777], [2.01, 6.878, 19.149], [8.963, 7.561, 22.97], [8.963, 0.839, 24.356], [5.463, 10.088, 22.772], [8.872, 9.17, 18.976], [0.22, 4.67, 17.853], [7.175, 7.769, 19.402], [0.265, 9.428, 21.076], [1.964, 6.087, 24.358], [9.047, 3.724, 16.122], [2.078, 3.888, 19.4], [8.953, 10.088, 22.772], [5.12, 4.028, 18.873], [7.212, 4.795, 24.739], [5.463, 4.839, 22.777], [5.465, 0.838, 24.357], [0.16, 1.673, 17.131], [5.447, 5.106, 20.725], [3.776, 6.277, 20.817], [3.714, 1.983, 24.784], [0.215, 3.424, 23.258], [0.226, 2.967, 19.091], [3.62, 2.488, 19.495], [1.962, 4.835, 22.775], [8.498, 3.25, 12.291], [3.716, 8.673, 23.255], [1.965, 2.309, 22.966], [5.464, 7.56, 22.972], [1.962, 10.084, 22.77], [3.789, 7.673, 19.19], [8.939, 5.232, 20.691], [0.212, 10.043, 24.723], [0.215, 7.235, 24.784], [1.546, 1.269, 19.346], [7.544, 1.857, 17.493], [0.215, 8.672, 23.254], [3.176, 2.058, 17.496], [7.214, 3.429, 23.261], [8.946, 10.256, 20.683], [7.216, 7.237, 24.786], [3.715, 3.424, 23.257], [3.66, 8.899, 21.047], [3.653, 2.366, 15.491], [0.216, 1.984, 24.783], [8.963, 6.09, 24.361], [5.466, 2.311, 22.972], [7.199, 6.285, 20.968], [5.425, 10.42, 20.647], [5.465, 6.088, 24.362], [8.964, 2.312, 22.97], [0.213, 4.794, 24.729], [5.512, 9.045, 19.191], [7.345, 2.33, 19.536], [2.707, 0.419, 15.771], [1.964, 7.558, 22.968], [7.214, 0.902, 20.96], [7.214, 8.678, 23.258], [9.57, 6.945, 16.431], [9.287, 1.474, 19.687], [9.112, 8.761, 17.096], [4.281, 4.187, 16.163], [1.772, 0.351, 17.393], [2.342, 2.941, 14.1], [1.808, 6.103, 15.824], [8.85, 1.823, 16.251], [5.23, 5.28, 17.374], [5.323, 2.188, 14.368], [9.041, 5.294, 17.327], [8.686, 3.902, 18.979], [7.345, 8.162, 17.297], [5.467, 1.5, 19.303], [6.85, 2.685, 13.249], [2.749, 9.633, 18.636], [0.539, 9.438, 17.149], [7.01, 5.293, 16.88], [3.126, 8.86, 12.636], [8.77, 10.274, 16.043], [3.623, 0.969, 20.899], [5.418, 9.193, 15.42], [7.993, 1.914, 14.53], [8.692, 6.412, 18.905]]}, "structure_after_r2SCAN": {"cell_angstrom": [10.5, 10.5, 30.0], "elements": "O Si O O O O O O O O O O O Si Si Si O O Si Si O O O O Si Si O Si Si O Si O Si O O O O Si O Si Si O O O Si O O O O O Si O O O O O O O Si O Si O Si O O Si Si Si Si O O O Hf O O Hf Hf O O O O O O O O O O O O Hf O O O Hf O Hf O O O O O O Hf O Hf O O Hf Hf Hf O O Hf O O O Hf Hf O O O O Hf O Hf Hf O Hf O Hf O Hf O O Hf Hf O O O Hf O O O Hf O O Ta O Ta O Cs Ta Ta O Ta O O O Ta O O O O O O Cs O O", "tags": "011001110001000011001101111100011001001110000010100101100001111000110011111211222221112122211112112122211122112122221122112121221122211222111212111111111111111111111111", "positions_angstrom": [[9.02, 7.674, 6.095], [8.265, 7.908, 12.051], [0.86, 6.398, 10.533], [6.569, 7.898, 8.705], [5.704, 0.952, 7.747], [3.314, 7.032, 10.683], [7.336, 9.238, 12.423], [2.641, 1.915, 9.407], [7.184, 9.766, 6.157], [5.627, 4.313, 5.529], [6.888, 3.154, 7.414], [0.718, 2.778, 11.911], [9.786, 10.264, 6.055], [10.114, 6.482, 6.433], [3.222, 9.884, 6.375], [6.782, 3.162, 5.786], [7.336, 6.677, 12.515], [1.872, 6.633, 12.876], [4.653, 4.762, 6.795], [9.652, 3.538, 6.07], [5.778, 6.037, 10.469], [9.826, 7.674, 12.521], [3.261, 10.345, 7.927], [5.147, 2.797, 9.759], [5.958, 5.915, 12.091], [2.289, 6.192, 9.758], [2.279, 10.0, 10.332], [0.424, 6.503, 12.109], [9.175, 4.836, 8.692], [6.327, 1.685, 5.295], [5.993, 0.391, 6.223], [7.043, 10.157, 10.016], [3.204, 10.164, 11.692], [0.166, 2.249, 5.928], [3.303, 5.57, 6.37], [10.241, 5.113, 12.512], [5.41, 5.811, 7.761], [2.508, 6.942, 6.787], [4.817, 10.125, 11.399], [2.23, 2.551, 12.523], [7.704, 8.851, 9.338], [2.224, 7.022, 8.38], [3.272, 8.268, 6.295], [9.987, 6.098, 8.025], [8.67, 9.215, 6.586], [1.891, 0.118, 5.754], [8.458, 7.968, 10.449], [4.352, 3.371, 7.631], [6.64, 1.256, 12.103], [10.084, 5.055, 5.623], [0.534, 0.724, 6.458], [9.81, 4.23, 10.055], [1.067, 7.062, 6.076], [2.647, 0.959, 12.462], [6.11, 4.415, 12.642], [8.748, 9.251, 8.207], [8.274, 3.358, 5.214], [9.363, 3.619, 7.653], [5.638, 2.512, 8.22], [3.315, 3.286, 11.553], [6.43, 10.292, 11.507], [4.66, 6.654, 12.814], [9.945, 3.78, 11.623], [4.597, 10.316, 5.655], [0.81, 0.624, 8.087], [6.348, 6.304, 8.961], [3.494, 3.194, 9.946], [3.256, 7.275, 12.27], [2.168, 0.381, 8.977], [7.698, 5.417, 8.956], [6.067, 6.933, 18.878], [2.846, 4.666, 9.489], [2.324, 5.972, 20.395], [0.56, 6.817, 20.72], [7.756, 9.465, 20.897], [2.437, 1.414, 24.151], [2.559, 10.677, 20.434], [0.507, 4.227, 20.768], [4.186, 7.813, 24.583], [4.186, 10.62, 24.524], [7.685, 10.622, 24.532], [7.688, 2.564, 24.582], [4.187, 5.371, 24.529], [7.578, 4.222, 20.859], [4.708, 7.403, 16.97], [4.402, 4.203, 20.96], [9.427, 5.417, 22.575], [2.539, 7.277, 18.876], [9.435, 8.139, 22.768], [9.436, 1.417, 24.154], [5.935, 10.665, 22.57], [9.313, 9.642, 18.78], [0.655, 5.067, 17.515], [7.635, 8.268, 19.206], [0.725, 9.932, 20.889], [2.437, 6.665, 24.156], [9.401, 4.076, 15.893], [2.52, 4.352, 19.163], [9.426, 10.666, 22.57], [5.545, 4.535, 18.664], [7.684, 5.373, 24.537], [5.936, 5.417, 22.575], [5.938, 1.416, 24.155], [0.548, 2.068, 16.965], [5.92, 5.632, 20.52], [4.253, 6.816, 20.642], [4.186, 2.561, 24.582], [0.687, 4.002, 23.056], [0.677, 3.438, 18.87], [4.103, 3.008, 19.307], [2.434, 5.413, 22.573], [8.529, 3.2, 12.075], [4.188, 9.251, 23.053], [2.437, 2.886, 22.764], [5.937, 8.138, 22.77], [2.434, 10.662, 22.568], [4.266, 8.166, 19.024], [9.434, 5.766, 20.472], [0.684, 10.621, 24.521], [0.687, 7.813, 24.582], [1.922, 1.712, 19.176], [8.02, 2.193, 17.381], [0.687, 9.25, 23.052], [3.55, 2.479, 17.37], [7.687, 4.007, 23.059], [9.407, 10.748, 20.479], [7.688, 7.815, 24.584], [4.187, 4.002, 23.055], [4.14, 9.434, 20.857], [3.862, 2.835, 15.399], [0.688, 2.562, 24.581], [9.435, 6.667, 24.159], [5.939, 2.889, 22.77], [7.685, 6.815, 20.754], [5.888, 10.932, 20.448], [5.938, 6.666, 24.16], [9.437, 2.89, 22.768], [0.685, 5.371, 24.527], [5.979, 9.548, 18.992], [7.814, 2.826, 19.377], [3.046, 0.834, 15.644], [2.436, 8.136, 22.766], [7.675, 1.41, 20.779], [7.686, 9.256, 23.056], [9.932, 7.34, 16.157], [9.751, 1.991, 19.544], [9.545, 9.146, 16.901], [4.601, 4.674, 15.988], [2.144, 0.754, 17.265], [2.445, 3.122, 14.011], [2.241, 6.916, 15.825], [9.251, 2.197, 16.083], [5.639, 5.77, 17.143], [5.5, 2.37, 14.404], [9.45, 5.69, 17.085], [9.146, 4.391, 18.765], [7.768, 8.614, 17.111], [5.939, 2.01, 19.11], [6.962, 2.745, 13.173], [3.184, 10.077, 18.482], [0.969, 9.804, 17.003], [7.411, 5.712, 16.635], [3.049, 8.844, 12.624], [9.238, 10.638, 15.823], [4.084, 1.499, 20.687], [5.867, 9.965, 15.593], [8.181, 2.173, 14.458], [9.156, 6.883, 18.643]]}, "run_times": ["melt and quench of 2 cells with the learned potential PET-MAD, 64 runs (168 atoms): 2,110 to 6,771 s each on 4 vCPUs (AMD EPYC, Intel Xeon).", "r²SCAN relaxation, 128 runs (168 atoms): 144 to 1,174 s each on 16 vCPUs (AMD EPYC, Intel Xeon).", "HSE06 single point, 4 runs (168 atoms): 467 to 1,101 s each on 16 vCPUs (AMD EPYC)."]}